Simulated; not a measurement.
{"formula": "Sr2YZn4Si4", "space_group": "Immm", "property": "relaxed structure and formation energy", "method": {"name": "r²SCAN", "program": "dft", "known_error": "On alloys and other crystals with few anions or none in our tests, it missed measured formation enthalpies by 0.05 eV per atom and volumes by 1.5% on average. Its competing phases and elements may have used any of our builds. Put on one zero, their energies agreed within 0.13 meV per atom in nine of ten, but about one magnetic run in fifty ended in another state."}, "notes": ["A learned potential took the relaxation's first steps, and DFT finished it. No distortion of lower symmetry was looked for, except any that an order of spins or orbitals brings, so the crystal may be unstable against one.", "The hull is built from a list of measured and predicted phases of these elements, in the same method. Most of those were relaxed by a learned potential and then loosely by DFT, which in a few left the potential's cell as it was.", "In our tests the cohesive energies of 22 transition metals missed by 0.4 eV per atom on average, and a compound carries its elements' errors in proportion.", "The states at the Fermi level are averaged over about 0.1 eV.", "A label such as Zn1 counts that element's sites, in the structure's order.", "Our list of phases has no other structure of this formula, so none was compared."], "structure": {"cell": {"a": 4.191, "b": 4.256, "c": 24.929}, "sites": [["Sr", "4i", 0, 0, 0.1465], ["Y", "2b", 0, 0.5, 0.5], ["Zn", "4i", 0, 0, 0.4063], ["Zn", "4j", 0.5, 0, 0.2502], ["Si", "4i", 0, 0, 0.3073], ["Si", "4j", 0.5, 0, 0.4536]], "relaxed_in": "r²SCAN", "before_relaxation": {"source": "a calculated one from the Open Quantum Materials Database", "space_group": "Immm", "cell": {"a": 4.205, "b": 4.233, "c": 25.147}, "sites": [["Sr", "4i", 0, 0, 0.1458], ["Y", "2b", 0, 0.5, 0.5], ["Zn", "4i", 0, 0, 0.4065], ["Zn", "4j", 0.5, 0, 0.2501], ["Si", "4i", 0, 0, 0.3078], ["Si", "4j", 0.5, 0, 0.4539]]}}, "values": {"formation_energy_eV_per_atom": -0.485, "energy_above_hull_meV_per_atom": 20, "cohesive_energy_eV_per_atom": 3.42, "band_gap_eV": 0.0, "states_at_fermi_level_per_eV_per_atom": 0.35, "unenhanced_sommerfeld_coefficient_mJ_per_K2_per_mol_of_atoms": 0.83, "density_g_per_cm3": 4.76, "volume_Å3_per_atom": 20.21, "magnetic_order": "none", "dimensions_of_bonding": 3, "is_polar": false, "nearest_neighbours_Å": {"Si–Si": 2.31, "Zn–Si": 2.4, "Y–Zn": 3.16, "Sr–Si": 3.2}, "neighbours": {"Sr": "6 Si (4 at 3.20 and 2 at 3.28 Å) and 8 Zn (4 at 3.26, 2 at 3.33 and 2 at 3.34 Å)", "Y": "4 Zn at 3.16 Å and 8 Si at 3.20 Å", "Zn1": "3 Si (2 at 2.40 and 1 at 2.47 Å), 2 Y at 3.16 Å and 4 Sr at 3.26 Å", "Zn2": "4 Si (2 at 2.53 and 2 at 2.57 Å), 4 Zn at 2.99 Å and 4 Sr (2 at 3.33 and 2 at 3.34 Å)", "Si1": "5 Zn (1 at 2.47, 2 at 2.53 and 2 at 2.57 Å) and 4 Sr at 3.20 Å", "Si2": "1 Si at 2.31 Å, 2 Zn at 2.40 Å, 4 Y at 3.20 Å and 2 Sr at 3.28 Å"}, "lowest_mixture_of_other_formulas": [{"formula": "Sr3Zn2Si4", "space_group": "C2/m", "share_of_atoms": 0.434, "formation_energy_eV_per_atom": -0.518, "structure_is_from": "Alexandria"}, {"formula": "Y3Zn2Si4", "space_group": "C2/m", "share_of_atoms": 0.273, "formation_energy_eV_per_atom": -0.728, "structure_is_from": "Alexandria"}, {"formula": "Sr4Zn51", "space_group": "R-3", "share_of_atoms": 0.17, "formation_energy_eV_per_atom": -0.219, "structure_is_from": "the Materials Project"}, {"formula": "SrZn2Si2", "space_group": "I4/mmm", "share_of_atoms": 0.123, "formation_energy_eV_per_atom": -0.361, "structure_is_by_analogy": true}], "energy_above_that_mixture_meV_per_atom": 20}, "notes_on_the_results": {"notes": ["The formation energy is relative to fcc Sr (ferromagnetic in r²SCAN, unlike the real metal; the moments lower that metal by about 8 meV per Sr atom), hcp Y (ferromagnetic in r²SCAN, unlike the real metal; the moments lower that metal by about 40 meV per Y atom), hcp Zn and diamond Si.", "No lower state came from starting with parallel or opposed spins."]}, "run_times": {"relaxation_and_ground_state": ["The learned potential PET-MAD, first guess at the structure, which DFT may not use (11 atoms): 9 s on 4 vCPUs (AMD EPYC).", "r²SCAN single point, 7 runs (11 atoms): from 10 s (144 k-points, light settings) to 25 s (144 k-points, spin-polarised, light settings) on 4 vCPUs (AMD EPYC), summing to 2.4 min.", "r²SCAN single point, 4 runs (22 atoms, spin-polarised, light settings): from 10 s (72 k-points) to 19 s (100 k-points) on 16 vCPUs (AMD EPYC), summing to 58 s.", "r²SCAN relaxation (11 atoms, 200 k-points, 5 steps): 13 s on 16 vCPUs (AMD EPYC).", "r²SCAN single point with band energies (11 atoms, 200 k-points, bands at 174 k-points): 16 s on 16 vCPUs (AMD EPYC).", "Together these used 33 vCPU-minutes."]}}